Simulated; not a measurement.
{"material": "amorphous Si₉₄La₆ oxynitride with 35% N", "nominal_atomic_percent": {"La": 2.24, "N": 21.92, "O": 40.72, "Si": 35.12}, "how_its_cells_were_made": "The learned potential PET-MAD-S 1.6 cooled 6 melts of about 101 atoms (starting temperature 3800 to 4100 K) at 85 to 90 K/ps, with its pressure corrected to DFT's, to 45% of their starting temperature, and then to 300 K in a few ps. VASP, in r²SCAN+rVV10 without spin, then relaxed each glass's atoms and volume at 0 K. Springs kept the hot anions from pairing. So fast a quench leaves more disorder than a real glass has, and the composition may really crystallise or unmix.", "cell": "Number 1 of 6. One cell's values scatter about the glass's.", "atoms_in_the_cell": {"La": 2, "N": 22, "O": 40, "Si": 35}, "structure": {"method": "A learned potential's quench, last relaxed in r²SCAN+rVV10 by our DFT code.", "cubic_cell_side_angstrom": 11.088, "positions_angstrom": {"La": [[5.64, 9.78, 5.26], [4.01, 4.34, 9.68]], "N": [[1.44, 10.63, 8.69], [8.67, 1.73, 3.6], [6.13, 5.08, 4.04], [3.23, 8.95, 7.48], [4.19, 4.24, 2.36], [10.18, 4.28, 2.37], [8.33, 5.69, 7.06], [10.47, 10.5, 10.59], [2.08, 7.96, 9.75], [3.92, 10.39, 9.69], [0.16, 5.87, 11.01], [5.99, 0.18, 3.17], [2.87, 5.76, 0.37], [8.85, 5.2, 10.95], [10.45, 1.71, 1.41], [1.17, 4.58, 5.53], [9.67, 7.95, 6.11], [0.4, 10.3, 2.13], [9.78, 7.35, 9.03], [7.28, 7.72, 7.96], [6.08, 7.05, 5.58], [1.84, 4.32, 2.85]], "O": [[10.18, 9.86, 7.84], [9.48, 1.41, 6.33], [5.7, 10.15, 7.71], [7.09, 9.65, 9.85], [1.02, 1.99, 6.37], [3.19, 6.71, 2.97], [10.68, 6.03, 4.17], [7.85, 10.87, 4.9], [3.21, 9.22, 2.28], [10.98, 2.97, 4.14], [9.89, 3.78, 6.29], [6.15, 2.65, 2.28], [5.12, 7.99, 9.22], [10.26, 4.69, 8.7], [8.73, 10.32, 2.53], [3.14, 2.61, 4.76], [5.95, 1.0, 9.46], [6.16, 4.77, 10.09], [10.37, 8.44, 3.6], [8.21, 7.05, 3.85], [7.94, 0.35, 7.99], [3.03, 3.46, 7.17], [3.11, 0.58, 6.61], [10.33, 1.29, 8.7], [3.85, 8.74, 4.67], [3.68, 2.16, 10.05], [5.63, 7.78, 3.07], [6.72, 5.2, 1.55], [5.65, 5.14, 7.05], [7.05, 7.14, 10.8], [2.67, 5.99, 7.74], [1.26, 7.88, 1.22], [10.41, 10.91, 4.51], [3.66, 5.38, 5.37], [0.86, 7.7, 7.26], [8.31, 3.0, 8.1], [1.04, 9.9, 6.1], [5.05, 0.67, 0.71], [3.61, 1.7, 2.56], [2.06, 10.29, 0.31]], "Si": [[0.19, 3.24, 5.78], [2.3, 9.78, 9.91], [6.75, 10.86, 8.83], [6.79, 6.38, 7.04], [7.65, 0.29, 3.25], [4.53, 0.83, 10.28], [2.18, 10.37, 7.16], [7.16, 5.52, 11.08], [6.75, 8.08, 9.53], [2.63, 2.12, 6.23], [8.96, 7.27, 7.61], [5.17, 1.28, 2.19], [4.51, 9.33, 8.54], [10.96, 8.91, 6.78], [6.63, 6.77, 3.94], [1.63, 6.86, 0.0], [9.18, 0.76, 4.95], [10.8, 0.21, 0.86], [9.14, 4.32, 7.59], [2.98, 5.39, 2.02], [3.95, 8.1, 3.21], [2.52, 4.92, 6.43], [10.02, 5.93, 9.76], [2.23, 7.59, 8.07], [1.73, 9.38, 1.6], [10.14, 5.02, 0.9], [9.0, 1.55, 7.86], [9.94, 2.55, 2.7], [5.86, 4.23, 2.53], [9.71, 7.28, 4.51], [10.83, 10.83, 9.04], [10.23, 9.97, 3.19], [5.24, 5.5, 5.46], [0.38, 4.66, 3.71], [3.12, 3.14, 3.18]]}}, "density": {"method": "The volume that VASP's r²SCAN+rVV10 gave after the learned potential's quench.", "known_error": "It was 4% from the measured density (root mean square) in 45 oxide glasses and dense films.", "g_per_cm3": 2.69}, "thermal_conductivity": {"method": "Calculated by the harmonic theory of Allen and Feldman, in r²SCAN+rVV10 without spin, by our plane-wave PAW DFT code. That relaxed the cell's atoms again at its volume, to 0.003 eV/Å, and found its force constants by perturbation theory, at 500 eV and Γ. They were interpolated to 4×4×4 wavevectors, with the long-ranged forces of the Born charges. A mode's diffusivity sums its couplings to the others by the heat flux, and we gave that sum's delta function a Gaussian's standard deviation of 1.6 meV, which is four spacings of the lower half of the modes. The modes have Bose–Einstein statistics, and the structure is frozen at every temperature. Anharmonicity, the long free paths of sound waves, any electrons' heat and a film's interfaces are left out.", "known_error": "It usually reads low, and it failed its check on films. For about 55 bulk oxide glasses at room temperature, it gave a median 0.8 of the measured value, and 0.65 to 1.1 for eight in ten. About a quarter of those were measured as diffusivities, which we multiplied by our own heat capacities. For 19 oxide and nitride films the median was 0.8 too, but that range was 0.5 to 1.6, and it predicted the changes between one laboratory's films no better than assuming none. In–Zn and In–Ga–Zn oxides read 0.45 to 0.75, and no oxide of Hf or Zr could be checked. Other temperatures are nearly unchecked, and the cold values can be much lower still, as Si₃N₄'s was at 100 K.", "at_300_k_w_per_m_k": 0.857, "along_x_y_and_z_at_300_k_w_per_m_k": [0.896, 0.855, 0.819], "by_temperature_w_per_m_k": {"100 K": 0.378, "150 K": 0.553, "200 K": 0.683, "250 K": 0.781, "300 K": 0.857, "400 K": 0.961, "500 K": 1.03, "600 K": 1.07}}, "dielectric_response": {"method": "Perturbation theory in r²SCAN+rVV10 by our DFT code, on a shifted 2×2×2 mesh, with the ions' part from the harmonic modes at Γ. One soft mode can dominate that part in a cell.", "known_error": "These weren't themselves checked against measurements. In 356 oxide cells both constants were a median 2% above those of a method in VASP, whose static constant erred by about 25% against measured oxides. That one was 1.6 to 1.8 times too high for five of nine films with much La or Zr, and only 0.4 to 0.6 of the four highest measured constants, those of Nb₂O₅, SrTa₂O₆, LaLuO₃ and a bismuth borate.", "electronic_dielectric_constant": 2.82, "static_dielectric_constant": 6.37, "mean_born_charges_e": {"La": 3.87, "N": -2.09, "O": -1.79, "Si": 3.15}}, "run_times": ["r²SCAN+rVV10 relaxation, perturbation theory with a field and Allen–Feldman sums in our DFT code (99 atoms): 417 s on 16 vCPUs (AMD EPYC)."]}